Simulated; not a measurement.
{"formula": "Fe4CoSiB2", "space_group": "I4/mcm", "property": "orbital make-up of the electronic states", "method": {"name": "r²SCAN, with Löwdin's projections of the states", "program": "our DFT code", "known_error": "In our tests on 61 crystals, our DFT code and VASP agreed within 0.05 eV on a centre and 1 point on a share nine times in ten, but another choice of orbitals often changes a share by 10 to 60% of itself, and typically moves a centre by 0.1 eV, or by 0.3 for an early metal's d and 0.7 for a metal's p."}, "notes": ["Our DFT code projects the states on free atoms' orbitals, made orthogonal by Löwdin's method, and our own script averages over energy, so counts and shares are approximate.", "A shell's centre is the mean energy of the middle 80% of its filled states, over all its element's atoms, and its marks are the means around their 10% and 90% points. Its count includes its share of the bonds, so a formally empty shell has one too.", "Energies are from the Fermi level, and states are counted down to −12 eV, or −17 for Si 3p and B 2p. A shell may have gaps between its marks, so its centre is a mean and needn't be a level. Weight in a distant band can pull a mark far out, and the centre too.", "Densities of states are of both spins, and are converged to about 5%, except beside narrow peaks and in dips. Those at the Fermi level are averaged over about 0.1 eV, so beside a steep edge they take in its tail.", "The rest of the states lies in shells that aren't named, such as most elements' outer s, or in no orbital, as between the atoms. Most metals' empty p shells aren't projected on, so their neighbours' counts and shares take in part of that weight.", "The remaining notes are on the crystal's structure and ground state.", "r²SCAN puts the magnetic metals Cr, Fe and Co too low in energy beside many of their compounds, so one that has been made can seem unstable, most of all where that element is among its competing phases.", "r²SCAN can give a metal moments that are too large, or that the real one lacks, and can choose the wrong order."], "values": {"filled_shells": {"Fe 3d": {"electrons_per_atom": 6.8, "centre_eV": -3.03, "lower_mark_eV": -5.5, "upper_mark_eV": -1.0}, "Co 3d": {"electrons_per_atom": 7.8, "centre_eV": -2.93, "lower_mark_eV": -5.5, "upper_mark_eV": -0.8}, "Si 3p": {"electrons_per_atom": 3.2, "centre_eV": -4.83, "lower_mark_eV": -7.4, "upper_mark_eV": -2.0}, "B 2p": {"electrons_per_atom": 2.8, "centre_eV": -5.02, "lower_mark_eV": -8.9, "upper_mark_eV": -1.8}}, "states_at_the_fermi_level_per_eV_per_atom": 0.73, "mean_states_per_eV_per_atom_in_ranges_from_the_fermi_level": {"−1.5 to 0 eV": 0.53, "−0.3 to 0 eV": 0.75, "0 to 0.3 eV": 0.8, "0 to 1.5 eV": 0.67}, "shares_at_the_fermi_level_percent": {"Fe 3d": 65, "Co 3d": 20, "B 2p": 7, "Si 3p": 3, "the rest": 5}, "states_at_the_fermi_level_per_eV_per_atom_of_its_element": {"Fe 3d": 0.95, "Co 3d": 1.2, "Si 3p": 0.16, "B 2p": 0.21}}, "structure": {"cell": {"a": 5.522, "c": 10.173}, "sites": [["Fe", "16l", 0.1661, 0.6661, 0.1396], ["Co", "4c", 0, 0, 0], ["Si", "4a", 0, 0, 0.25], ["B", "8h", 0.3792, 0.8792, 0]], "relaxed_in": "r²SCAN", "starting_structure": "a calculated one from the Materials Project"}, "ground_state": {"method": "r²SCAN", "program": "our DFT code", "energy_above_hull_meV_per_atom": 82, "magnetic_order": "ferromagnetic"}, "notes_on_the_results": {"notes": ["Within 1.5 eV of the Fermi level the density of states, per eV and atom and averaged over about 0.1 eV, is highest (0.84) at +0.15 eV. Within 1.5 eV of the Fermi level it is lowest (0.33) at −0.85 eV."]}, "run_times": {"this_property": ["Our DFT code, r²SCAN single point with density of states (16 atoms, 8×8×8 k-mesh, 14×14×14 k-mesh for the density of states, spin-polarised): 65 s on 16 vCPUs (AMD EPYC)."]}}